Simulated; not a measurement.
{"step": "Al(C2H5)3* → Al(C2H5)2* + C2H5*", "face": "θ-CuAl₂(101)", "about": "Part of a network of reactions for the thermal atomic layer deposition of CuAl2 on itself. The slab was cut from the crystal at rev-vdW-DF2's lattice (a = 6.044, c = 4.870 Å), and is 6.3 Å thick, with its lowest 42% of atoms held and Al and Cu outermost. In rev-vdW-DF2 its surface energy is 20% above that of the lowest face that was tried, (001), at chemical potentials midway between those of the film's equilibria with its two neighbouring solids. In rev-vdW-DF2's tests of this slab with Cl, CO and an adatom, a finer k-mesh than the energies' moved an energy of adsorption by up to 0.03 eV (2.5%), a wider cell (where the site was the same) by 0.01 eV (1.1%), and more held layers by 0.11 eV (10.4%), where the percentages are of those energies' mean size. By rev-vdW-DF2's static energies this ending would take up more Al even at the film's Al-poor limit, so a lone fragment here binds to a face that would probably be partly covered. The film is taken to be this form of the crystal, though it may grow in another, or be amorphous.", "method": "Plane-wave PAW DFT in our DFT code. rev-vdW-DF2 made the structures and vibrations, from starts that learned potentials proposed, and r²SCAN+rVV10, optB88-vdW and RPBE are single points on those structures. optB88-vdW is close kin to rev-vdW-DF2, so their agreement shows little, and RPBE has no dispersion, so it binds large fragments too weakly. A star marks what is adsorbed. Each fragment is alone in its cell on a clean face, where a film that grows is crowded and rough. Energies are electronic, with no zero-point energy unless they say so. The slab is Al48Cu24, with its lowest 30 atoms held, in a cell of 1.41 nm² by 25 Å, with a dipole correction. Its k-mesh is 2×2 shifted for structures and 3×3 shifted for energies, which are extrapolated from a Gaussian smearing of 0.2 eV. Each energy had a search for lower electronic states. rev-vdW-DF2's also tested for a magnet, and the other methods have spin only where it found one. Wavenumbers are with the slab held still, so by the reduced mass the stretch of a bond to one of its atoms is too low, by up to about half where that atom is much the lighter. Reactants and products are each at their lowest found, and apart, from runs that aren't among those timed here. For a metal complex that any cycle doses, a whole silane, H2, O2, O3 and N2O, that is only among the forms in which it lands from the gas. Free molecules and solids were relaxed in rev-vdW-DF2 too, in cells and meshes of their own, and each method has one cutoff for them and the slab. Atoms count as bonded within 1.22 times the sum of their covalent radii plus 0.1 Å, and hollows of different stacking aren't told apart.", "search": "The learned potential PET-MAD began 18 scans and 40 guesses with the bonds half made, and refined the lowest, which it also tried at 24 other places. Another learned potential climbed from 32 copies of the lowest tops. DFT tried 2 of the lowest paths, and a lower one may exist. Moves between sites and conformers are taken to be faster than the step. One calculator jumped between all these structures, which is the likely cause of any warning on its trajectory's energy.", "known_errors": ["Against 15 barriers of small molecules on Ru, Rh, Ir and NiAl, derived from measurements (three are those of functionals that match molecular beams, one of them RPBE), the mean absolute error was 0.41 eV (46% of the mean size) in rev-vdW-DF2, 0.50 (55%) in r²SCAN+rVV10, 0.35 (39%) in optB88-vdW and 0.16 (18%) in RPBE. On average rev-vdW-DF2 put the 7 from the gas 0.56 eV (77%) too low, the 5 splittings on the surface 0.29 eV (31%) too low and the 3 recombinations 0.28 eV (22%) too high. In rev-vdW-DF2, 29 differences between them of over 0.2 eV (0.87 on average) were 58% off, and 86% had the right sign. So rev-vdW-DF2 missed our pass mark (0.2 eV and 25%, with differences under 50% off and 85% right in sign). RPBE met it. Trends between faces are barely tested. No measured case had a halogen, a precursor or a large ligand, or was on Mo or a silicide.", "In all 26 whole reactions that were checked against tabulated enthalpies (of metal halides, carbonyls and RuO₄), all four methods put the way from the gaseous precursor to the film too far uphill, by a mean 1.6 to 1.9 eV a molecule (47% to 57% of the mean size). Their spread doesn't show this error, and how it's shared among the steps is unknown.", "A random 162 steps were searched again on PET-MAD alone, about three times as hard and from another seed. In rev-vdW-DF2 its top was over 0.1 eV lower (about 14% of a typical barrier) in 24, and that much higher in 11. Only 10 of the lower ones were converged saddles that lead to the products, and those were at most 0.5 eV lower.", "As a test of the program alone, VASP made r²SCAN+rVV10 single points on the same structures for 1099 steps of smaller fragments without spin. Its barriers differed from our DFT code's by a mean 0.004 eV (0.6% of their mean size), and by at most 0.03."], "outcome": "On the lowest proposed path DFT found no saddle, and its start relaxed straight to the products. The top is no stationary point: DFT relaxed it with its reacting coordinates held where PET-MAD's path was highest, and with springs on any other bond within the adsorbate that was about to part.", "top_above_the_reactants_eV": {"rev-vdW-DF2": 0.06, "r²SCAN+rVV10": 0.06, "optB88-vdW": 0.08, "RPBE": 0.05, "range": "0.03 eV, of values near zero (0.02 eV without RPBE)"}, "top_above_the_free_molecule_eV": {"rev-vdW-DF2": -1.1, "r²SCAN+rVV10": -1.33, "optB88-vdW": -1.15, "RPBE": 0.13, "range": "1.46 eV, 157% of their mean size (0.23 eV without RPBE)", "signs": "differ, but only by RPBE's"}, "reaction_energy_eV": {"rev-vdW-DF2": -0.3, "r²SCAN+rVV10": -0.35, "optB88-vdW": -0.31, "RPBE": -0.51, "range": "0.21 eV, 57% of their mean size (0.05 eV without RPBE)", "signs": "agree"}, "rates": {"about": "By transition-state theory, at kT/h over the highest in free energy of the top and the two sides, with no tunnelling, diffusion or count of equivalent paths. Where two fragments meet, a constant is per site, and is to be multiplied by both coverages. The adsorbate's atoms vibrate harmonically on a rigid slab, with imaginary modes and those under 50 cm⁻¹ raised to that, which understates the entropy of what is loosely bound.", "°C": [200, 300, 400], "forward": {"rev-vdW-DF2_zero_point_change_to_the_top_eV": 0.0, "rev-vdW-DF2_prefactor_over_the_top_at_300_°C_per_s": "7.6e+11", "log10_rate_constant_per_s": {"rev-vdW-DF2": [11.2, 11.3, 11.4], "r²SCAN+rVV10": [11.2, 11.4, 11.4], "optB88-vdW": [11.0, 11.2, 11.3], "RPBE": [11.3, 11.4, 11.5], "range": [0.3, 0.2, 0.2], "range_without_RPBE": [0.2, 0.2, 0.1]}}, "backward": {"rev-vdW-DF2_zero_point_change_to_the_top_eV": 0.0, "rev-vdW-DF2_prefactor_over_the_top_at_300_°C_per_s": "8.9e+10", "log10_rate_constant_per_s": {"rev-vdW-DF2": [7.1, 7.7, 8.2], "r²SCAN+rVV10": [6.5, 7.3, 7.8], "optB88-vdW": [6.8, 7.5, 8.0], "RPBE": [4.9, 6.0, 6.7], "range": [2.2, 1.7, 1.5], "range_without_RPBE": [0.6, 0.4, 0.4]}}, "from_the_gas": {"about": "Of an ideal gas that is trapped at every collision, and then either leaves or takes this step, on 15 sites a nm².", "collisions_per_site_and_s_at_10_Pa": [7600.0, 6900.0, 6300.0], "log10_chance_per_collision": {"rev-vdW-DF2": [0.0, 0.0, 0.0], "r²SCAN+rVV10": [0.0, 0.0, 0.0], "optB88-vdW": [0.0, 0.0, 0.0], "RPBE": [-8.1, -7.7, -7.4], "range": [8.1, 7.7, 7.4], "range_without_RPBE": [0.0, 0.0, 0.0]}}}, "in_rev-vdW-DF2": {"apart": {"Al(C2H5)3*": "Al to 1 Al and 1 Cu; C to 1 Al", "Al(C2H5)2*": "Al to 1 Al and 1 Cu", "C2H5*": "C to 1 Al"}, "along_the_path": {"top": {"eV_against_the_top_on_the_structures_mesh": 0.0, "parting_Al1–C9_Å": 2.28, "bonded": "Al to 1 Al and 1 Cu; C to 1 Al"}, "after": {"eV_against_the_top_on_the_structures_mesh": -0.34, "parting_Al1–C9_Å": 3.54, "bonded": "Al to 1 Al and 1 Cu; C to 1 Al"}}, "at_the_top": {"bonds_to_the_slab_Å": {"Al1–Cu(s)": [2.52], "Al1–Al(s)": [2.72], "C9–Al(s)": [2.12]}, "own_bonds_Å": {"Al1–C2": 2.0, "C2–C5": 1.53, "Al1–C9": 2.28, "C9–C12": 1.53, "Al1–C16": 1.99, "C16–C19": 1.53}, "bader_charge_e": -0.21, "bader_charges_e": {"Al1": 2.11, "C2": -0.65, "C5": 0.03, "C9": -0.86, "C12": 0.03, "C16": -0.64, "C19": 0.03}, "work_function_eV": {"clean": 4.6, "with_it": 4.35}, "d_band_centre_of_the_bonded_atoms_when_clean_eV": -3.3, "largest_move_of_a_slab_atom_Å": 0.35, "wavenumbers_cm-1": "14 46 57 73 78 89 93 107 118 135 173 177 200 215 223 265 274 324 359 483 520 554 599 626 879 886 901 927 944 950 983 992 993 1157 1163 1185 1196 1205 1213 1357 1359 1364 1366 1388 1395 1424 1433 1435 1441 1447 1451 2760 2873 2878 2881 2884 2886 2920 2921 2927 2944 2948 2974 2979 3002 3012", "structure_Å": "Al1 0.00 0.00 2.10; C2 -1.07 -1.46 2.94; H3 -1.14 -1.22 4.02; H4 -2.09 -1.31 2.55; C5 -0.66 -2.93 2.77; H6 -0.36 -3.17 1.73; H7 -1.49 -3.62 3.02; H8 0.19 -3.20 3.41; C9 2.16 -0.69 1.90; H10 2.10 0.26 2.48; H11 3.02 -0.41 1.24; C12 2.62 -1.82 2.84; H13 3.63 -1.63 3.23; H14 2.64 -2.80 2.32; H15 1.94 -1.93 3.69; C16 0.19 1.67 3.16; H17 0.79 2.43 2.62; H18 0.79 1.39 4.05; C19 -1.14 2.29 3.63; H20 -0.99 3.18 4.26; H21 -1.74 1.57 4.21; H22 -1.76 2.61 2.77; Cu(s) -0.56 0.45 -0.32; Al(s) 1.33 -1.10 0.00"}}, "doubts": ["Some of these results are doubtful; see the notes after them."], "notes_on_the_results": {"doubts": ["On PET-MAD the molecule broke as it landed in 48 of 112 tries, so it probably also has a faster way to split than this one."]}, "run_times": ["a search for a fragment's poses with the learned potential PET-MAD (94 atoms): 1,495 s on 16 vCPUs (AMD EPYC).", "a search for a step's saddles with the learned potential PET-MAD (94 atoms): 1,696 s on 16 vCPUs (AMD EPYC).", "rev-vdW-DF2 search for a saddle and its ends in our DFT code, with the learned potential PET-MAD choosing the steps, 2 runs (94 atoms): 195 to 437 s each on 16 vCPUs (AMD EPYC, Intel Xeon).", "rev-vdW-DF2 relaxation of a slab in our DFT code (72 atoms): 53 s on 16 vCPUs (Intel Xeon).", "rev-vdW-DF2 single point on a slab in our DFT code, with a search for lower electronic states, 3 runs (72 to 94 atoms): 18 to 581 s each on 16 vCPUs (AMD EPYC, Intel Xeon).", "r²SCAN+rVV10 single point on a slab in our DFT code, with a search for lower electronic states, 2 runs (72 to 94 atoms): 322 to 333 s each on 16 vCPUs (Intel Xeon).", "optB88-vdW single point on a slab in our DFT code, with a search for lower electronic states, 2 runs (72 to 94 atoms): 32 to 78 s each on 16 vCPUs (Intel Xeon).", "RPBE single point on a slab in our DFT code, with a search for lower electronic states, 2 runs (72 to 94 atoms): 27 to 46 s each on 16 vCPUs (AMD EPYC).", "searches for saddles and their ends with a learned potential, and not DFT (94 atoms): 34 s on one shared H100.", "rev-vdW-DF2 force constants of an adsorbate by finite differences in our DFT code, 4 runs (94 atoms): 343 to 1,666 s each on 16 vCPUs (AMD EPYC, Intel Xeon)."]}